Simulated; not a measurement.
{"formula": "ZnS", "space_group": "P3m1", "property": "orbital make-up of the electronic states", "method": {"name": "r²SCAN, with Löwdin's projections of the states", "program": "our DFT code", "known_error": "In our tests on 61 crystals, our DFT code and VASP agreed within 0.05 eV on a centre and 1 point on a share nine times in ten, but another choice of orbitals often changes a share by 10 to 60% of itself, and typically moves a centre by 0.1 eV, or by 0.3 for an early metal's d and 0.7 for a metal's p."}, "notes": ["Our DFT code projects the states on free atoms' orbitals, made orthogonal by Löwdin's method, and our own script averages over energy, so counts and shares are approximate.", "A shell's centre is the mean energy of the middle 80% of its filled states, over all its element's atoms, and its marks are the means around their 10% and 90% points. Its count includes its share of the bonds, so a formally empty shell has one too.", "In our tests against measurement (in arXiv:1505.05245 and arXiv:2007.11150), r²SCAN put the d states of Zn and Cd 1.6 to 3.2 eV too high.", "Energies are from the valence-band top, and states are counted down to −17 eV. A shell may have gaps between its marks, so its centre is a mean and needn't be a level. Weight in a distant band can pull a mark far out, and the centre too.", "The shares of the highest filled and the lowest empty state are means over any states that are degenerate with them. Those within 0.3 eV can differ, since a flatter band nearby can outweigh that state.", "The remaining notes are on the crystal's structure and ground state.", "The gap in r²SCAN is typically 20 to 30% too narrow, by our tests."], "caution": "Some of these results are doubtful; see the notes after them.", "structure": {"cell": {"a": 3.811, "c": 68.496}, "sites": [["Zn", "1a", 0, 0, 0], ["Zn", "1a", 0, 0, 0.091], ["Zn", "1a", 0, 0, 0.2273], ["Zn", "1a", 0, 0, 0.3637], ["Zn", "1a", 0, 0, 0.4547], ["Zn", "1a", 0, 0, 0.591], ["Zn", "1a", 0, 0, 0.7273], ["Zn", "1a", 0, 0, 0.8637], ["Zn", "1b", "1/3", "2/3", 0.0455], ["Zn", "1b", "1/3", "2/3", 0.1818], ["Zn", "1b", "1/3", "2/3", 0.2728], ["Zn", "1b", "1/3", "2/3", 0.4092], ["Zn", "1b", "1/3", "2/3", 0.5455], ["Zn", "1b", "1/3", "2/3", 0.6818], ["Zn", "1b", "1/3", "2/3", 0.7728], ["Zn", "1b", "1/3", "2/3", 0.9091], ["Zn", "1c", "2/3", "1/3", 0.1364], ["Zn", "1c", "2/3", "1/3", 0.3183], ["Zn", "1c", "2/3", "1/3", 0.5001], ["Zn", "1c", "2/3", "1/3", 0.6364], ["Zn", "1c", "2/3", "1/3", 0.8183], ["Zn", "1c", "2/3", "1/3", 0.9546], ["S", "1a", 0, 0, 0.0341], ["S", "1a", 0, 0, 0.1251], ["S", "1a", 0, 0, 0.2615], ["S", "1a", 0, 0, 0.3978], ["S", "1a", 0, 0, 0.4887], ["S", "1a", 0, 0, 0.625], ["S", "1a", 0, 0, 0.7615], ["S", "1a", 0, 0, 0.8978], ["S", "1b", "1/3", "2/3", 0.0796], ["S", "1b", "1/3", "2/3", 0.2159], ["S", "1b", "1/3", "2/3", 0.3069], ["S", "1b", "1/3", "2/3", 0.4433], ["S", "1b", "1/3", "2/3", 0.5796], ["S", "1b", "1/3", "2/3", 0.7159], ["S", "1b", "1/3", "2/3", 0.8069], ["S", "1b", "1/3", "2/3", 0.9432], ["S", "1c", "2/3", "1/3", 0.1705], ["S", "1c", "2/3", "1/3", 0.3523], ["S", "1c", "2/3", "1/3", 0.5342], ["S", "1c", "2/3", "1/3", 0.6705], ["S", "1c", "2/3", "1/3", 0.8524], ["S", "1c", "2/3", "1/3", 0.9886]], "relaxed_in": "r²SCAN", "starting_structure": "a calculated one from the Materials Project"}, "values": {"filled_shells": {"Zn 3d": {"electrons_per_atom": 10.0, "centre_eV": -6.13, "lower_mark_eV": -6.5, "upper_mark_eV": -5.2}, "S 3p": {"electrons_per_atom": 5.2, "centre_eV": -2.62, "lower_mark_eV": -5.8, "upper_mark_eV": -0.8}}, "shares_within_0.3_eV_of_the_valence_band_top_percent": {"S 3p": 88, "Zn 3d": 10, "the rest": 2}, "shares_within_0.3_eV_of_the_conduction_band_bottom_percent": {"S 3p": 5, "the rest": 95}, "shares_of_the_highest_filled_state_percent": {"S 3p": 89, "Zn 3d": 10, "the rest": 1}, "shares_of_the_lowest_empty_state_percent": {"the rest": 100}}, "ground_state": {"method": "r²SCAN", "program": "our DFT code", "energy_above_hull_meV_per_atom": 0, "magnetic_order": "none"}, "notes_on_the_results": {"notes": ["The rest of the states lies in shells that aren't named, such as most elements' outer s, or in no orbital, as between the atoms. At the conduction-band bottom it is so large that the named shells are a poor description. Most metals' empty p shells aren't projected on, so their neighbours' counts and shares take in part of that weight."]}, "run_times": {"this_property": ["Our DFT code, r²SCAN single point with density of states (44 atoms, 192 k-points, 867-point k-mesh for the density of states): 13 min on 16 vCPUs (Intel Xeon)."]}}